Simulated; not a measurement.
{"formula": "GeO", "space_group": "Pca2_1", "property": "piezoelectric response", "method": {"name": "r²SCAN+rVV10, from the Berry phases and stresses of strained cells, the Born charges and the vibrations at Γ, at 0 K, with the response to a field in r²SCAN", "program": "dft", "known_error": "In our tests of r²SCAN on three crystals like wurtzite, d₃₃ was 2 to 20% from the measured one, and a soft crystal's coefficients, or those whose electrons' and atoms' parts largely cancel, can be much further off."}, "notes": ["The coefficients are the independent ones of one domain, in Voigt's notation, with x along a and y in the plane of a and b. e is for a held strain, and d for a free crystal.", "The remaining notes are on the crystal's structure and ground state.", "The gap in r²SCAN+rVV10 is typically 20 to 30% too narrow, by our tests."], "structure": {"cell": {"a": 5.054, "b": 5.268, "c": 4.739}, "sites": [["Ge", "4a", 0.0372, 0.22, 0], ["O", "4a", 0.1232, 0.0951, 0.369]], "relaxed_in": "r²SCAN+rVV10", "starting_structure": "a guess, made by putting other elements into another crystal's structure, and relaxing or resizing it with learned potentials"}, "values": {"largest_longitudinal_e_C_per_m2": 0.4, "largest_longitudinal_d_pC_per_N": 5.3, "largest_shear_d_pC_per_N": 9.2, "size_of_hydrostatic_d_pC_per_N": 2.9, "largest_longitudinal_g_mV_m_per_N": 52.1, "largest_thickness_coupling_k2_percent": 2.0, "largest_shear_thickness_coupling_k2_percent": 2.4, "largest_clamped_film_e31f_C_per_m2": 0.3, "largest_harvesting_figure_GPa": 0.9, "e_C_per_m2": {"e15": 0.32, "e24": 0.0, "e31": 0.29, "e32": -0.09, "e33": 0.18}, "d_pC_per_N": {"d15": 7.5, "d24": -0.3, "d31": 4.9, "d32": -4.3, "d33": 2.3}, "elastic_constants_GPa": {"C11": 65.7, "C12": 4.5, "C13": -3.1, "C22": 32.8, "C23": 12.4, "C33": 107, "C44": 14.9, "C55": 42.1, "C66": 7.3}}, "ground_state": {"method": "r²SCAN+rVV10", "program": "dft", "energy_above_hull_meV_per_atom": 170, "magnetic_order": "none"}, "notes_on_the_results": {"notes": ["The longitudinal e is largest in size along (x, y, z) = (0.77, 0.00, 0.64), at +0.40 C/m². Of that, +0.17 comes from the electrons with the atoms held, and +0.23 from the atoms' shifts, to which the vibration at 199 cm⁻¹ (91% O, by kinetic energy) gives +0.33.", "A plate's most nearly longitudinal thickness vibration has a coupling k² of up to 2.0%, with the plate's normal along (x, y, z) = (0.85, 0.00, 0.53). Along it, the static permittivity with the cell held is 11.1, and the stiffness against stretching is 75 GPa. A shear thickness vibration's k² is up to 2.4%, with the normal along a. Its motion is along (x, y, z) = (0.00, 0.00, 1.00), with an e of 0.32 C/m² in size and a stiffness at zero field of 42.1 GPa. The static permittivity along that normal is 10.9.", "In a film that its substrate holds in the plane, the transverse coefficient e₃₁,f, which is the charge on its faces for a stretch in the plane, is up to 0.30 C/m² in size, with the film's normal along c. With that normal, e₃₁,f is +0.30 C/m² for a stretch along (x, y, z) = (1.00, 0.00, 0.00), against −0.11 for one across that. Of the +0.30, +0.43 comes from the electrons with the atoms held, and −0.13 from the atoms' shifts, to which the vibration at 418 cm⁻¹ (90% O and 10% Ge, by kinetic energy) gives −0.48. The harvesting figure e₃₁,f²/ε is up to 0.9 GPa, with the normal along c, where the film's relative permittivity is 11.8.", "In size, the largest longitudinal d is 5.3 pC/N, along (x, y, z) = (0.77, 0.00, 0.64). The largest voltage coefficient g of a plate with electrodes on its faces, which is d over the free crystal's permittivity, both along its normal, is 52.1 mV m/N, along (x, y, z) = (0.78, 0.00, 0.63). The largest shear coefficient of any cut is 9.2 pC/N in size, with the field along c, and the shear in the plane normal to the field. The hydrostatic coefficient, which is the polarisation that an equal pressure on all sides gives, is 2.9 pC/N in size. For a field along the polar axis, in whichever sense gives the larger result, the least of the three principal strain coefficients is −4.3 pC/N."]}, "run_times": {"this_property": ["r²SCAN+rVV10 finite-difference Γ-point phonons with their ground state (8 atoms, 108 k-points): 27 s on 16 vCPUs (AMD EPYC).", "r²SCAN DFPT permittivity and Born charges with their ground state (8 atoms, 108 k-points, further k-points of its own for the field's response): 10 s on 16 vCPUs (AMD EPYC).", "r²SCAN+rVV10 single point with Berry-phase polarisation, 7 runs (8 atoms, 150 k-points): 21 to 33 s each on 4 vCPUs (AMD EPYC), summing to 3.4 min.", "Together these used 24 vCPU-minutes."]}}